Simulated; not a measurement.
{"defect": "a vacancy of O", "place": "5.0 Å into the amorphous HfO₂ from interface 2, monolayer MoS₂ over amorphous HfO₂", "stack": "amorphous HfO₂ on monolayer MoS₂", "series": ["the O vacancy in a stack of amorphous HfO₂ on monolayer MoS₂, by its depth at interface 2, monolayer MoS₂ over amorphous HfO₂"], "model": "The clean cell has 198 atoms and is 12.7 × 11.0 Å in the plane. It repeats 6 Å of monolayer MoS₂ and 13 Å of amorphous HfO₂, with no vacuum. The periodic stack alternates unstrained monolayer MoS₂ with amorphous HfO₂, whose outermost O atoms are 11 Å apart, across van der Waals gaps. One S atom has a weak bond of 2.9 Å to an exposed Hf. The oxide's faces have 2.9 hydroxyl groups per nm². The oxide was melted and quenched alone, between flat walls, on the learned potential NEP89, and then annealed on the learned potential PET-MAD, while a restraint kept the film from polarising along the normal. This one was chosen from 8 that r²SCAN+rVV10 relaxed, by their energies, gaps, built-in fields and odd coordinations. r²SCAN+rVV10 aged it by keeping whichever of 252 local disturbances lowered it without ordering the glass further, and relaxed its atoms and its period. It is one model of many possible local structures.", "method": "Plane-wave PAW DFT in our DFT code, with waves that fade out about a cutoff of 510 eV and end at 561, the one k-point (¼, ¼, ¼) and 0.01 eV of Gaussian smearing. The meta-GGA r²SCAN and the screened hybrid HSE06 each relaxed all the atoms, at a fixed lattice. In this stack r²SCAN has rVV10 and HSE06 has D3(BJ), and the others have no dispersion. In the model that corrects for periodic images, the sheet has its bulk crystal's permittivities over one layer's spacing, and a further 0.6 Å of vacuum, with smoothed edges, parts it from the insulator on each side. That width was fitted to the far atoms' potentials in 58 charged states of such stacks with glasses, and in five with h-BN. The learned potential PET-MAD, which knows no charge, relaxed 34 starts near this site and proposed 2 forms. Rough neutral single points, and then the relaxed states' orbitals, suggested which charges could be stable with the Fermi level between about -0.9 and 3.7 eV on HSE06's scale below. No charge past ±4 was tried, nor past ±2 in a cell that differs from the clean one only by an O atom or an added H. r²SCAN relaxed the likeliest forms, and some that were built by rule, with the charge +2, +1 or 0. In each charge that it held, it also relaxed any new form among the lowest two that another learned potential found from those forms and 32 or more distortions. That search had two rounds, whose starts and forms are counted together, repeats included. The second had more and other distortions, and handed up to twice as many forms to r²SCAN. HSE06 relaxed the lowest of them and further starts, with the charge +2, +1 or 0. Each charge's lowest state was then solved again, in every functional, with a free spin and a search for lower electronic states. A charge counts only if it stays at the defect. Its periodic images are removed by this study's own solution of Komsa and Pasquarello's model, with a Gaussian charge and a fitted dipole between layers of calculated permittivity, lined up at the far atoms. As a check, HSE06 relaxed each state again in a cell of twice the area, without that search. A layer's band edges are calculated apart, in the same functional on a k-mesh, and lined up by the potential at its inner atoms. They are the bulk material's, and lack a thin layer's confinement, though a monolayer's are those of the lone sheet. A crystal's have r²SCAN's shift from spin–orbit coupling, which nothing else has, and a glass's lie in the tails of its bands. No energy has vibrations or temperature.", "known_errors": "Against 10 measured levels of dangling bonds at Si and SiC under SiO₂, HSE06 was 0.58 eV off on average (28% of the gap). That failed our check, as it did no better between like cases than predicting no change. On Si its +1/0 levels were on average 0.31 eV too low (28%), and its 0/−1 levels 0.13 eV too high (12%). On SiC those of a C adatom over a second-layer C, which may not be the measured centre, were 2.01 eV too high (62%). Against 46 measured levels of main-group defects in bulk crystals, placed in the middle of such stacks' channels, HSE06 gave a value for 43, and was 0.13 eV off on average (7% of the gap). That missed our marks, but beat predicting no change between like cases. Against 24 measured levels of transition metals placed likewise, HSE06 was 0.18 eV off on average (13% of the gap). That passed our check. Against 9 measured levels in insulators, which are less surely assigned, HSE06 gave a value for 7, and was 0.54 eV off on average (8% of the insulator's calculated gap), mostly too low. That missed our marks, but beat predicting no change between like cases. Against 36 measured valence offsets at insulators, HSE06 was 0.73 eV off on average (36% of their size), mostly too low. That missed our marks, but beat predicting no change between like cases. HSE06's isotropic hyperfine couplings were a median of 22% from 9 measured ones. That missed our marks, but beat predicting no change between like cases. A 4×4 k-mesh moved r²SCAN's formation energies of seven defects by up to 0.03 eV (about 1%) in a stack on Si that is 12 Å wide, and a Si vacancy's by 0.18 eV (about 5%) in one of 11 Å. The search for forms had one round unless the method says two, and it can miss a lower one, above all in a glass. After one round, a harder search put some charge over 0.1 eV lower in r²SCAN in 18 of 70 random defects, by 0.55 eV on average (19% of those formation energies) and up to 1.3. After two, a third round did so in 8 of 50 others, by 0.47 eV on average (23% of those formation energies) and up to 1.0. A state with fewer than two unpaired electrons had our DFT code's light search for lower electronic states, and its standard one lowered none of 180 such states. In 139 defects, VASP's r²SCAN levels on the same structures differed by 0.02 eV on average (0.8% of the first layer's HSE06 gap).", "notes": ["In HSE06's charge +2 every held start rebonded, so that the defect left the site at which it was made, or spread into the glass. A level to a charge that stayed includes that rearrangement, which needn't be undone when the carrier returns.", "A cell of twice the area moves HSE06's energy of charge +2 by -0.15 eV, so the values aren't converged to better than that.", "No vacancy was annealed. An ionic glass can close up around an ionised one, so charge +2 may reach lower forms, which would raise its levels. In two bulk cells of amorphous IGZO, anneals gained 0.5 to 0.9 eV, though much of that may have been the glass's own ageing.", "The defect may have further levels in its own layer's wider gap, since a charge whose orbital lies in the bands of monolayer MoS₂ can't be kept on it here.", "A level within about 1 eV of an edge of amorphous HfO₂ may be that of a carrier which the glass traps by itself, beside the defect.", "At a level outside the gap of monolayer MoS₂, one of the two charges would in time give its carrier to those bands. It stays at the defect here, since this thin cell's gap is wider or its own atoms hold it."], "conventions": "Edges, levels and orbitals count from each functional's own valence edge of monolayer MoS₂, where that layer comes nearest to the defect. A formation energy has the Fermi level there, and exchanges atoms with O₂ molecules. Atoms keep their numbers in the clean stack. The near atoms' places count from the defect's centre, with z across the layers. Each is at its periodic image nearest that, so a bond may cross the cell's edge. An IAO charge is an atom's charge in our DFT code's intrinsic atomic orbitals. A distortion leaves out any shift of the whole sheet against the film.", "the_site_in_the_clean_stack_in_HSE06": {"atoms": [{"atom": "O164", "bonds_angstrom": ["Hf 2.045", "Hf 2.090", "Hf 2.097"], "bond_angles_degrees": [108.8, 119.9, 123.7], "iao_charge": -0.78}], "distances_between_its_neighbours_angstrom": [3.4, 3.58, 3.65]}, "band_edges_eV": {"HSE06": {"monolayer MoS₂": {"valence": 0.0, "conduction": 2.12}, "amorphous HfO₂": {"valence": -0.88, "conduction": 4.68}}, "HISS": {"monolayer MoS₂": {"valence": 0.0, "conduction": 2.14}, "amorphous HfO₂": {"valence": -1.3, "conduction": 5.06}}, "TASK": {"monolayer MoS₂": {"valence": 0.0, "conduction": 1.76}, "amorphous HfO₂": {"valence": -0.39, "conduction": 4.92}}, "r²SCAN": {"monolayer MoS₂": {"valence": 0.0, "conduction": 1.73}, "amorphous HfO₂": {"valence": -0.47, "conduction": 3.95}}}, "lowest held charges as the Fermi level rises through the gap of monolayer MoS₂": {"HSE06": ["+2"], "HISS": ["+2"], "TASK": ["+2"], "r²SCAN": ["+2"]}, "charge_transition_levels": [{"charges": "+2/+1", "eV": {"HSE06": 5.64, "HISS": 5.95, "TASK": 5.81}, "against monolayer MoS₂": {"over the conduction edge": ["HSE06", "HISS", "TASK"]}, "in_HSE06": {"both_charges_can_be_the_lowest": false, "mass_weighted_distortion_angstrom_root_u": 17.9, "note": "The two charges differ in their bonds, so the distortion and any relaxation energy include that rebonding, which may have a barrier.", "from the edges of monolayer MoS₂, eV": {"over_valence": 5.64, "under_conduction": -3.52}, "from the edges of amorphous HfO₂, eV": {"over_valence": 6.52, "under_conduction": -0.96}, "at the fixed atoms of charge +1": {"vertical_level_eV": 0.99}, "eV in a cell of twice the area": 5.8}}, {"charges": "+2/0", "eV": {"HSE06": 4.22, "HISS": 4.46, "TASK": 4.27}, "against monolayer MoS₂": {"over the conduction edge": ["HSE06", "HISS", "TASK"]}, "in_HSE06": {"both_charges_can_be_the_lowest": true, "mass_weighted_distortion_angstrom_root_u": 17.8, "note": "The two charges differ in their bonds, so the distortion and any relaxation energy include that rebonding, which may have a barrier.", "from the edges of monolayer MoS₂, eV": {"over_valence": 4.22, "under_conduction": -2.1}, "from the edges of amorphous HfO₂, eV": {"over_valence": 5.09, "under_conduction": 0.46}, "eV in a cell of twice the area": 4.29}}, {"charges": "+1/0", "eV": {"HSE06": 2.79, "HISS": 2.97, "TASK": 2.73}, "against monolayer MoS₂": {"over the conduction edge": ["HSE06", "HISS", "TASK"]}, "in_HSE06": {"both_charges_can_be_the_lowest": false, "mass_weighted_distortion_angstrom_root_u": 4.3, "from the edges of monolayer MoS₂, eV": {"over_valence": 2.79, "under_conduction": -0.67}, "from the edges of amorphous HfO₂, eV": {"over_valence": 3.66, "under_conduction": 1.89}, "at the fixed atoms of charge 0": {"vertical_level_eV": 1.8, "relaxation_energy_eV": 0.99}, "eV in a cell of twice the area": 2.78}}], "charge_states": [{"charge": "+2", "formation_energy_eV": {"HSE06": -1.59, "HISS": -1.9, "r²SCAN": -0.5}, "in_HSE06": {"net_spin_moment_mu_B": 0, "atoms": [{"atom": "Hf55", "bonds_angstrom": {"O117": 2.001, "O106": 2.03, "O145": 2.07, "O171": 2.077, "O119": 2.081, "O135": 2.291, "O147": 2.377}, "iao_charge": 1.48, "iao_charge_in_the_clean_stack": 1.47}, {"atom": "Hf80", "bonds_angstrom": {"O187": 2.028, "O117": 2.091, "O112": 2.144, "O182": 2.229, "O188": 2.245, "O142": 2.258, "O163": 2.302, "O147": 2.801}, "iao_charge": 1.59, "iao_charge_in_the_clean_stack": 1.58}, {"atom": "Hf64", "bonds_angstrom": {"O103": 1.974, "O188": 2.044, "O117": 2.07, "O122": 2.08, "O153": 2.128, "O184": 2.243}, "iao_charge": 1.58, "iao_charge_in_the_clean_stack": 1.58}, {"atom": "Hf49", "bonds_angstrom": {"O131": 2.014, "O152": 2.058, "O96": 2.117, "O115": 2.119, "O109": 2.168, "O134": 2.184}, "iao_charge": 1.6, "iao_charge_in_the_clean_stack": 1.61}, {"atom": "O189", "bonds_angstrom": {"H196": 0.963, "Hf81": 2.075, "Hf82": 2.135}, "bond_angles_degrees": [102.7, 126.4, 130.8], "iao_charge": -0.77, "iao_charge_in_the_clean_stack": -0.79}, {"atom": "Hf61", "bonds_angstrom": {"O177": 2.015, "O123": 2.051, "O182": 2.093, "O163": 2.098, "O165": 2.109, "O175": 2.135}, "iao_charge": 1.5, "iao_charge_in_the_clean_stack": 1.5}, {"atom": "O147", "bonds_angstrom": {"Hf76": 1.945, "Hf65": 2.199, "Hf55": 2.377, "Hf80": 2.801}, "bond_angles_degrees": [83.4, 98.2, 100.0, 105.4, 121.3, 134.0], "iao_charge": -0.78, "iao_charge_in_the_clean_stack": -0.76}, {"atom": "Hf65", "bonds_angstrom": {"O171": 2.031, "O174": 2.09, "O123": 2.159, "O147": 2.199, "O107": 2.208, "O151": 2.241, "O186": 2.299, "O182": 2.348}, "iao_charge": 1.54, "iao_charge_in_the_clean_stack": 1.53}], "distances_across_the_defect_angstrom": {"Hf80–Hf64": 3.41, "Hf55–Hf80": 3.46, "Hf55–Hf64": 3.68}, "new_bonds_angstrom": {"Hf55–O147": 2.38, "Hf64–O117": 2.07, "Hf65–O147": 2.2, "Hf80–O117": 2.09}, "broken_bonds_angstrom": {"Hf49–O189": 3.36, "Hf61–O147": 3.45, "Hf65–O117": 4.3, "Hf76–O117": 3.77, "Hf81–O147": 3.91, "Hf82–O136": 3.62}, "largest_move_of_a_host_atom_angstrom": {"within 5 Å": 2.93, "beyond": 0.51}, "included_correction_for_periodic_images_eV": 0.2, "near_atoms_angstrom": {"O117": [0.1, 0.13, -0.1], "Hf80": [-1.03, -1.59, -0.47], "Hf55": [2.08, -0.11, -0.2], "Hf64": [-1.04, 1.82, -0.47], "O188": [-2.25, 0.24, -0.91], "O142": [-1.86, -0.86, 1.5], "O147": [1.39, -2.14, 0.83], "O187": [-0.54, -1.28, -2.41], "O119": [2.23, 1.94, 0.13], "O135": [2.15, 0.08, 2.08], "O171": [2.03, -1.73, -1.5], "O103": [-2.06, 2.06, 1.21], "O146": [-0.16, 1.49, 2.86], "O153": [-0.18, 2.2, -2.38], "O184": [0.25, 3.16, 0.78], "O145": [2.52, 0.63, -2.08], "Hf66": [1.73, 2.13, 2.15], "Hf82": [-2.03, 0.77, 2.74], "O182": [-0.03, -3.51, -1.02], "Hf76": [1.6, -1.85, 2.74], "O112": [-2.85, -2.2, -1.44], "O163": [-1.89, -3.33, 0.78], "O106": [3.97, -0.63, 0.35], "O122": [-2.42, 3.14, -1.28], "Hf81": [-2.01, -2.52, 2.73], "Hf65": [2.28, -3.54, -0.62], "O189": [-2.55, -0.92, 3.94], "Hf61": [-0.59, -4.94, 0.41], "O131": [-4.15, 0.87, 2.67], "O175": [0.12, 4.91, -1.25], "O177": [-1.99, 4.67, 0.84], "O134": [-5.01, -1.26, -0.14], "O123": [1.43, -5.02, 0.71], "O96": [-4.24, -2.52, 2.01], "O174": [2.02, -4.26, -2.56], "O151": [3.97, -3.64, 0.86], "O107": [4.28, -3.13, -1.47], "Hf49": [-5.24, -0.65, 1.94], "H196": [-2.91, -0.9, 4.83], "O165": [-0.35, -5.34, 2.46], "O115": [6.11, 0.74, 1.07], "O152": [5.75, -1.8, 1.81], "O186": [3.3, 5.4, -0.84], "O109": [6.11, -0.1, 3.56]}}, "change of HSE06's formation energy in a cell of twice the area, eV": -0.15}, {"charge": "+1", "formation_energy_eV": {"HSE06": 4.05, "HISS": 4.05}, "in_HSE06": {"net_spin_moment_mu_B": 1, "atoms": [{"atom": "Hf55", "bonds_angstrom": {"O106": 1.984, "O171": 2.063, "O119": 2.07, "O145": 2.1, "O117": 2.134, "O135": 2.248}, "iao_charge": 1.32, "iao_charge_in_the_clean_stack": 1.47}, {"atom": "Hf80", "bonds_angstrom": {"O187": 2.031, "O112": 2.08, "O182": 2.113, "O142": 2.179, "O188": 2.279, "O163": 2.288}, "iao_charge": 1.41, "iao_charge_in_the_clean_stack": 1.58}, {"atom": "Hf64", "bonds_angstrom": {"O103": 1.946, "O122": 1.988, "O188": 2.029, "O153": 2.138, "O184": 2.189}, "iao_charge": 1.46, "iao_charge_in_the_clean_stack": 1.58}], "distances_across_the_defect_angstrom": {"Hf55–Hf80": 3.56, "Hf80–Hf64": 3.7, "Hf55–Hf64": 3.8}, "largest_move_of_a_host_atom_angstrom": {"within 5 Å": 0.22, "beyond": 0.18}, "hirshfeld_spins": {"Hf55": 0.28, "Hf80": 0.25, "Hf64": 0.17}, "hyperfine_couplings_MHz": [{"atom": "Hf55", "isotope": "Hf-177", "isotropic": 182.2, "principal_values": [165.1, 166.2, 215.4]}, {"atom": "Hf80", "isotope": "Hf-177", "isotropic": 138.1, "principal_values": [126.7, 129.0, 158.6]}, {"atom": "Hf64", "isotope": "Hf-177", "isotropic": 68.8, "principal_values": [58.8, 60.1, 87.4]}, {"atom": "O117", "isotope": "O-17", "isotropic": -15.1, "principal_values": [-24.0, -10.8, -10.6]}], "localised_orbitals": [{"eV": 1.39, "spin": "up", "filling": 1.0, "share_on_the_near_atoms": 0.87, "largest_shares": {"Hf55": 0.23, "Hf80": 0.2, "Hf64": 0.13, "O188": 0.06}}], "included_correction_for_periodic_images_eV": 0.06, "near_atoms_angstrom": {"Hf55": [2.06, -0.17, -0.2], "Hf80": [-1.13, -1.73, -0.49], "Hf64": [-1.06, 1.97, -0.45], "O188": [-2.07, 0.29, -0.98], "O142": [-2.08, -0.9, 1.29], "O117": [1.61, -2.02, 0.76], "O119": [1.99, 1.88, 0.06], "O187": [-0.54, -1.31, -2.39], "O135": [2.06, 0.06, 2.04], "O103": [-2.02, 1.94, 1.25], "O171": [2.0, -1.73, -1.54], "O146": [-0.16, 1.51, 2.85], "O153": [-0.2, 2.22, -2.39], "O145": [2.49, 0.62, -2.1], "O184": [0.2, 3.23, 0.82], "Hf82": [-1.95, 0.58, 2.77], "Hf66": [1.72, 2.1, 2.14], "O182": [-0.04, -3.49, -0.91], "O112": [-2.89, -2.15, -1.51], "O106": [3.96, -0.52, 0.27], "O163": [-2.21, -3.43, 0.59], "O122": [-2.42, 3.16, -1.27]}}, "change of HSE06's formation energy in a cell of twice the area, eV": 0.0}, {"charge": "0", "formation_energy_eV": {"HSE06": 6.84, "HISS": 7.02}, "in_HSE06": {"net_spin_moment_mu_B": 0, "atoms": [{"atom": "Hf55", "bonds_angstrom": {"O106": 2.062, "O171": 2.07, "O119": 2.082, "O145": 2.106, "O117": 2.151, "O135": 2.266}, "iao_charge": 1.23, "iao_charge_in_the_clean_stack": 1.47}, {"atom": "Hf80", "bonds_angstrom": {"O187": 2.032, "O182": 2.156, "O112": 2.175, "O142": 2.23, "O188": 2.241, "O163": 2.371}, "iao_charge": 1.3, "iao_charge_in_the_clean_stack": 1.58}, {"atom": "Hf64", "bonds_angstrom": {"O103": 1.952, "O188": 2.022, "O122": 2.099, "O153": 2.143, "O184": 2.225}, "iao_charge": 1.36, "iao_charge_in_the_clean_stack": 1.58}], "distances_across_the_defect_angstrom": {"Hf55–Hf80": 3.44, "Hf80–Hf64": 3.45, "Hf55–Hf64": 3.56}, "largest_move_of_a_host_atom_angstrom": {"within 5 Å": 0.14, "beyond": 0.09}, "localised_orbitals": [{"eV": 2.12, "spin": "both", "filling": 1.0, "share_on_the_near_atoms": 0.87, "largest_shares": {"Hf55": 0.23, "Hf80": 0.22, "Hf64": 0.19, "O188": 0.04}}], "included_correction_for_periodic_images_eV": 0.0, "near_atoms_angstrom": {"Hf55": [1.99, -0.15, -0.2], "Hf80": [-1.09, -1.64, -0.49], "Hf64": [-0.97, 1.81, -0.42], "O188": [-2.15, 0.27, -1.01], "O142": [-2.21, -0.89, 1.29], "O187": [-0.57, -1.31, -2.42], "O119": [2.07, 1.92, 0.07], "O117": [1.77, -2.05, 0.79], "O135": [2.07, 0.09, 2.05], "O171": [1.97, -1.72, -1.54], "O103": [-1.99, 1.94, 1.24], "O153": [-0.18, 2.2, -2.37], "O146": [-0.15, 1.54, 2.89], "O145": [2.49, 0.63, -2.09], "O184": [0.23, 3.21, 0.82], "Hf82": [-1.94, 0.59, 2.75], "Hf66": [1.72, 2.12, 2.14], "O182": [-0.03, -3.46, -0.92], "O112": [-2.92, -2.16, -1.54], "O106": [3.97, -0.5, 0.27], "O122": [-2.4, 3.11, -1.24], "O163": [-2.22, -3.43, 0.59]}}, "change of HSE06's formation energy in a cell of twice the area, eV": 0.0}], "to_add_to_HSE06's_formation_energies_eV": {"with O from amorphous HfO₂ that is in equilibrium with the element Hf": -5.25}, "charges_tried_and_not_held": {"r²SCAN": {"0": "an electron lay in the stack's own empty states, wholly or in part"}}, "agreement_of_the_functionals": {"formation_energies_of_one_sign": "3 of 3"}, "run_times": ["r²SCAN relaxation in our DFT code, 5 runs (197 to 198 atoms): 98 to 547 s each on 16 vCPUs (AMD EPYC, AMD EPYC 9755, Intel Xeon).", "search of the defect's forms with the learned potential PET-MAD, 2 runs (197 atoms): 279 to 664 s each on 16 vCPUs (AMD EPYC).", "r²SCAN single point with a search for lower states in our DFT code, 4 runs (197 to 198 atoms): 284 to 1,560 s each on 16 vCPUs (AMD EPYC).", "r²SCAN rough single points on the proposed forms in our DFT code (197 atoms): 50 s on 16 vCPUs (AMD EPYC).", "relaxations with a learned potential, and not DFT, 4 runs (197 atoms): 7 to 22 s each on one shared H100.", "HSE06 relaxation in our DFT code, 4 runs (197 to 198 atoms): 648 to 2,031 s each on 16 vCPUs (AMD EPYC, Intel Xeon).", "HSE06 single point with a search for lower states in our DFT code (198 atoms): 58 s on one H200.", "HSE06 single point with a search for lower states in our DFT code, 5 runs (197 atoms): 1,084 to 2,041 s each on 32 vCPUs (AMD EPYC, AMD EPYC 9755, Intel Xeon).", "HISS single point with a search for lower states in our DFT code, 3 runs (197 atoms): 1,266 to 1,441 s each on 32 vCPUs (AMD EPYC).", "HISS single point with a search for lower states in our DFT code (198 atoms): 92 s on one H100.", "TASK single point with a search for lower states in our DFT code, 4 runs (197 to 198 atoms): 451 to 1,670 s each on 16 vCPUs (AMD EPYC, Intel Xeon).", "HSE06 relaxation in our DFT code (396 atoms): 50 s on one H200.", "HSE06 relaxation in our DFT code, 3 runs (395 atoms): 60 to 103 s each on one H100."]}